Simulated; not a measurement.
{"formula": "Zr3PdIn4", "space_group": "P4/mmm", "property": "Bader charges", "method": {"name": "r²SCAN, with Bader's analysis of the density", "program": "our DFT code", "known_error": "In our tests on over 100 crystals, our DFT code's and VASP's mean charges of an element differed by 0.01 e in the median, and by about 0.3 e at most, in perchlorates, where our DFT code's match a calculation with all the electrons."}, "notes": ["Sites are numbered by element in the order of the structure's list, and are given only where an element's atoms differ by 0.05 e or more.", "A Bader charge is not an oxidation state: in a salt it's usually smaller, and in an alloy it also counts how the atoms share the space.", "Our own script averages the atoms' charges, and gives any maximum of the density on a bond between two like atoms of a non-metal or metalloid to those atoms.", "Electrons between the atoms, as in an electride, count as an atom's unless the density has a maximum there."], "values": {"mean_charges_e": {"Zr": 0.88, "Pd": -0.66, "In": -0.49}, "charges_of_unlike_sites_e": {"In1": -0.88, "In2": -0.11}, "mean_basin_volumes_Å3": {"Zr": 18.5, "Pd": 18.7, "In": 23.1}}, "structure": {"cell": {"a": 3.184, "c": 16.431}, "sites": [["Zr", "1a", 0, 0, 0], ["Zr", "2g", 0, 0, 0.2672], ["Pd", "1b", 0, 0, 0.5], ["In", "2h", 0.5, 0.5, 0.1332], ["In", "2h", 0.5, 0.5, 0.397]], "relaxed_in": "r²SCAN", "starting_structure": "a calculated one from the Alexandria database"}, "ground_state": {"method": "r²SCAN", "program": "our DFT code", "energy_above_hull_meV_per_atom": 41, "magnetic_order": "none"}, "run_times": {"this_property": ["Our DFT code, r²SCAN single point with Bader charges (8 atoms, 484 k-points): 20 s on 4 vCPUs (AMD EPYC)."]}}